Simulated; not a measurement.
{"formula": "Sc2Fe2B2C", "space_group": "C2/m", "property": "relaxed structure and formation energy", "method": {"name": "r²SCAN", "program": "dft", "known_error": "On magnetic metals in our tests, it missed measured formation enthalpies by 0.08 eV per atom and volumes by 2% on average. Its competing phases and elements may have used any of our builds. Put on one zero, their energies agreed within 0.13 meV per atom in nine of ten, but about one magnetic run in fifty ended in another state."}, "notes": ["A learned potential took the relaxation's first steps, and DFT finished it. No distortion of lower symmetry was looked for, except any that an order of spins or orbitals brings, so the crystal may be unstable against one.", "The hull is built from a list of measured and predicted phases of these elements, in the same method. Most of those were relaxed by a learned potential and then loosely by DFT, which in a few left the potential's cell as it was.", "In our tests the cohesive energies of 22 transition metals missed by 0.4 eV per atom on average, and a compound carries its elements' errors in proportion.", "The states at the Fermi level are averaged over about 0.1 eV.", "Our list of phases has no other structure of this formula, so none was compared.", "r²SCAN puts the magnetic metals Cr, Fe and Co too low in energy beside many of their compounds, so one that has been made can seem unstable, most of all where that element is among its competing phases. In our tests, the formation energies of CoSb, Co₂P, Zr₂Co, HfCo₂, FeGe, FeSi and Cr₃Si lay about 0.1 to 0.2 eV per atom above measured ones, but those of Pt's alloys with Cr or Fe (CrPt₃, FePt, FePt₃ and Fe₃Pt) lay about as far below."], "caution": "Some of these results are doubtful; see the notes after them.", "values": {"formation_energy_eV_per_atom": -0.433, "energy_above_hull_meV_per_atom": 134, "cohesive_energy_eV_per_atom": 5.77, "band_gap_eV": 0.0, "states_at_fermi_level_per_eV_per_atom": 0.4, "unenhanced_sommerfeld_coefficient_mJ_per_K2_per_mol_of_atoms": 0.93, "density_g_per_cm3": 4.88, "volume_Å3_per_atom": 11.44, "magnetic_order": "antiferromagnetic", "kind_of_order_is_decided_in_this_method": false, "net_moment_μB_per_formula_unit": 0.0, "dimensions_of_bonding": 3, "is_polar": false, "nearest_neighbours_Å": {"Fe–C": 1.75, "Fe–B": 1.96, "Sc–C": 2.34}, "neighbours": {"Sc": "2 C at 2.34 Å (94° apart), 5 B (2 at 2.67, 2 at 2.74 and 1 at 2.77 Å), 6 Fe at 2.79 to 2.96 Å and 6 Sc at 3.17 to 3.41 Å [1 more B at 3.28 Å]", "Fe": "1 C at 1.75 Å, 3 B (2 at 1.96 and 1 at 2.04 Å), 2 Fe at 2.51 Å and 6 Sc at 2.79 to 2.96 Å [FeCB₃ tetrahedron, angles 102 to 120°]", "B": "3 Fe (2 at 1.96 and 1 at 2.04 Å) and 5 Sc (2 at 2.67, 2 at 2.74 and 1 at 2.77 Å)", "C": "2 Fe at 1.75 Å (180° apart) and 4 Sc at 2.34 Å"}, "lowest_mixture_of_other_formulas": [{"formula": "ScB2", "space_group": "P6/mmm", "share_of_atoms": 0.367, "formation_energy_eV_per_atom": -0.903, "structure_is_from": "the Materials Project"}, {"formula": "Fe", "share_of_atoms": 0.286}, {"formula": "Sc2BC2", "space_group": "I4/mmm", "share_of_atoms": 0.204, "formation_energy_eV_per_atom": -0.705, "structure_is_from": "the Materials Project"}, {"formula": "Sc4C3", "space_group": "I-43d", "share_of_atoms": 0.143, "formation_energy_eV_per_atom": -0.641, "structure_is_from": "the Materials Project"}], "energy_above_that_mixture_meV_per_atom": 134}, "structure": {"cell": {"a": 9.807, "b": 3.408, "c": 6.045, "beta": 127.53}, "sites": [["Sc", "4i", 0.4358, 0, 0.6856], ["Fe", "4i", 0.2095, 0, 0.1034], ["B", "4i", 0.1708, 0, 0.7309], ["C", "2a", 0, 0, 0]], "relaxed_in": "r²SCAN", "before_relaxation": {"source": "a calculated one from the Alexandria database", "space_group": "C2/m", "cell": {"a": 9.832, "b": 3.4, "c": 6.08, "beta": 128.04}, "sites": [["Sc", "4i", 0.4333, 0, 0.6835], ["Fe", "4i", 0.2116, 0, 0.103], ["B", "4i", 0.1555, 0, 0.7137], ["C", "2a", 0, 0, 0]]}}, "notes_on_the_results": {"notes": ["The formation energy is relative to hcp Sc (ferromagnetic in r²SCAN, unlike the real metal; the moments lower that metal by about 40 meV per Sc atom), ferromagnetic bcc Fe, α-rhombohedral B and graphite.", "The magnetic order is undecided, since the lowest states are too close to rank with confidence. DFT often gives a metal weak moments that the real one lacks, so this one's may not be real."]}, "run_times": {"relaxation_and_ground_state": ["The learned potential PET-OMat, first guess at the structure, which DFT may not use (7 atoms): 8 s on 4 vCPUs (Intel Xeon).", "r²SCAN single point, 9 runs (7 atoms): from 7 s (400 k-points, light settings) to 31 s (400 k-points, spin-polarised, light settings) on 4 vCPUs, summing to 2.4 min.", "r²SCAN single point, 16 runs: from 7 s (14 atoms, 200 k-points, spin-polarised, light settings) to 30 s (14 atoms, 600 k-points, spin-polarised) on 16 vCPUs (AMD EPYC), summing to 3.7 min.", "r²SCAN relaxation, 4 runs: from 8 s (7 atoms, 480 k-points, 7 steps) to 50 s (14 atoms, 600 k-points, spin-polarised, 5 steps) on 16 vCPUs (AMD EPYC), summing to 2.1 min.", "r²SCAN single point with band energies (14 atoms, 600 k-points, bands at 374 k-points, spin-polarised): 40 s on 16 vCPUs (AMD EPYC).", "Together these used 1.9 vCPU-hours."]}}